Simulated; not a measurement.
{"formula": "Sr3ZnNiO6", "space_group": "R-3c", "property": "refractive index and optical absorption", "method": {"name": "r²SCAN+U by independent particles, moved to HSE06's gap, without excitons, local fields, phonons or spin–orbit coupling", "program": "dft"}, "notes": ["The onsets share the error of HSE06's gap. In our tests on eight compounds of Cr, Fe, Co or Ni without moments, HSE06's gap was always wider than the measured one, by 0.5 to 2.3 eV, about as much as it lay above plain r²SCAN's.", "Coordinates of k are in the reciprocal axes of the conventional cell.", "The remaining notes are on the crystal's structure and ground state.", "In a compound of low-spin Fe, Co or Ni without moments, the gap in r²SCAN+U can be too wide as well as too narrow."], "caution": "Some of these results are doubtful; see the notes after them.", "structure": {"cell": {"a": 9.498, "c": 10.833}, "sites": [["Sr", "18e", 0.3652, 0, 0.25], ["Zn", "6a", 0, 0, 0.25], ["Ni", "6b", 0, 0, 0], ["O", "36f", 0.0196, 0.1675, 0.3926]], "relaxed_in": "r²SCAN+U (U = 2.4 eV on Ni)", "starting_structure": "a guess, made by putting other elements into another crystal's structure, and relaxing or resizing it with learned potentials"}, "values": {"refractive_index_at_long_wavelengths": 2.14, "electronic_permittivity": 4.59, "refractive_index_at_589_nm": 2.26, "refractive_index_at_589_nm_by_polarisation": {"across c": 2.22, "along c": 2.33}, "birefringence_at_long_wavelengths": 0.092, "birefringence_at_589_nm": 0.116, "abbe_number": 11, "onset_of_direct_absorption_at_1_per_μm_eV": 3.26, "onset_above_band_gap_eV": 0.12, "onset_of_direct_absorption_at_10_per_μm_eV": 3.45, "direct_absorption_at_589_nm_per_μm": 0, "efficiency_of_an_ideal_solar_cell_0.5_μm_thick_by_direct_absorption_percent": 2.4}, "ground_state": {"method": "r²SCAN+U", "program": "dft", "energy_above_hull_meV_per_atom": 0, "magnetic_order": "none"}, "notes_on_the_results": {"notes": ["The shift to HSE06's gap, of 1.28 eV, is probably set by d or f levels. It would then be false for the other transitions, and this spectrum far from the real one.", "Every transition is moved up by 1.28 eV, which makes the least direct gap 3.19 eV, as in HSE06. The band gap in HSE06 is 3.15 eV, and without phonons nothing is absorbed between the two.", "The transition across r²SCAN+U's least direct gap, at the zone-boundary point k = (0.5, 0.5, 0), is forbidden or nearly so: its Kane energy 2|p|²/m is under 0.01 eV. The first transition at that point whose mean Kane energy is 1 eV or more lies 2.56 eV higher.", "Some polarisation reaches 1 per μm at 3.24 eV, and at 3.34 eV all of them do, a spread of 0.10 eV. By axis, it is first reached at 3.34 eV across c and 3.24 eV along c.", "Up to 10 eV, the mean ε₂, smoothed by 0.1 eV, has peaks of 7.2 at 4.2 eV, 2.5 at 5.3 eV, 8.0 at 6.0 eV and 3.0 at 8.3 eV.", "Sunlight (AM1.5G) offers 1.2 mA/cm² above the band gap of 3.15 eV, of which a film 500 nm thick on a mirror, with no reflection at its front, absorbs 0.9. With only the radiative loss of a perfect absorber with that gap, a film's efficiency would be 2.4%.", "If this gap lies between the filled and the empty d levels of Ni, HSE06 may overstate it, since in pyrite it sets such levels over 1 eV farther apart than GW does (Zhang and Jiang, 2021, Front. Chem. 9, 747972). The onsets would then be too high, and the index too low."], "on_the_method": {"known_error": "In our test on pyrite, in which so large a shift was set by d levels, this method put the edge of absorption over 1 eV too high."}}, "run_times": {"this_property": ["HSE06 single point with band energies (22 atoms, 54 k-points, bands at 2 k-points): 42 s on 16 vCPUs (AMD EPYC).", "r²SCAN+U single point with independent-particle optics (22 atoms, 128 k-points, 199 bands, k·p interpolation between the k-points): 1.7 min on 4 vCPUs (AMD EPYC).", "r²SCAN+U single point with independent-particle optics (22 atoms, 128 k-points, 1 k-point for the optics, 71 empty bands): 37 s on 4 vCPUs (AMD EPYC).", "Together these used 20 vCPU-minutes."]}}